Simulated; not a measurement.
{"material": "amorphous Si₇₀Al₂₂Ba₈ oxynitride with 44% N", "family": "silicate glasses and oxynitrides", "design": {"base": "Si", "second": "Ba", "second_percent": 8, "third": "Al", "third_percent": 22, "fourth": null, "fourth_percent": 0, "nitrogen": 44}, "nominal_atomic_percent": {"Al": 8.86, "Ba": 3.22, "N": 26.28, "O": 33.45, "Si": 28.18}, "method": "One cell of this glass, which learned potentials quenched from the melt and DFT then relaxed. One cell's values scatter about the glass's. Springs kept the hot anions from pairing. So fast a quench leaves more disorder than a real glass has, and the composition may really crystallise or unmix. VASP then calculated the cells in r²SCAN+rVV10 at one k-point, without spin. A cell counts as relaxed if no force is over 0.15 eV/Å. A learned potential proposes how the ions follow a strain or a field, and directions in which it slides are pinned. That can leave one cell's modulus a fifth too high. The moduli are Voigt's averages, an upper bound. Neighbours are counted within 1.32 times the cation's usual distance to its three nearest anions, and their means are over the cations. The mean bond length averages each kind of bond's median. The formation energy is from the elements' crystals and molecules, whose runs had their own cutoff and k-meshes, with no correction. The electrons' responses are plain r²SCAN's. The spectrum is of independent electrons on a finer mesh, with the empty bands raised by HSE06's shift. Tauc's line is fitted where α is 30,000 to 200,000 per cm, and no gap is given where it ends well below the cells' lowest transitions. The index is at 633 nm, from ε∞ in a finite field, with that spectrum's dispersion.", "check_against_measurements": {"summary": "Against measurements on dense films and bulk glasses of oxides and oxynitrides, this method's mean error, and its root-mean-square error in a change, were: density 1% low and 5% (45 cases); Young's modulus 18% low and 21% (29 cases); index 1% high and 3% (34 cases); dielectric constant κ 3% low and 37% (76 cases); Tauc gap 13% low and 23% (31 cases, and 1 with no value). Over amorphous materials of all sorts, they were 1% high and 2% for 50 bond lengths, and 1% high and 13% for 53 coordination numbers. No formation energy or thermal conductivity was compared.", "properties": {"density": {"bar": "met", "least_change_taken_as_resolved": "12%"}, "Young's modulus": {"bar": "missed, with an error in a change of 21% (23% among films), against a bar of 11% and 64% for predicting no change", "least_change_taken_as_resolved": "26%"}, "refractive index": {"bar": "missed, with an error in a change of 4.1% among films, against a bar of 3.5% and 19% for predicting no change", "least_change_taken_as_resolved": "7%"}, "dielectric constant κ": {"bar": "missed, with an error in a change of 37% (45% among films), against a bar of 15% and 90% for predicting no change", "least_change_taken_as_resolved": "45%"}, "Tauc gap": {"bar": "missed, with an error in a change of 23%, against a bar of 9% and 39% for predicting no change", "least_change_taken_as_resolved": "26%"}, "mean bond length": {"bar": "missed, with an error in a change of 2.7% among films, against a bar of 2% and 22% for predicting no change", "least_change_taken_as_resolved": "4%"}, "mean coordination number": {"bar": "missed, with an error in a change of 13% (15% among films), against a bar of 10% and 69% for predicting no change", "least_change_taken_as_resolved": "17%"}}}, "atoms_in_the_cell": {"Al": 9, "Ba": 3, "N": 27, "O": 34, "Si": 29}, "density_g_per_cm3": 3.243, "youngs_modulus_gpa": 138.021, "mean_coordination": 4.439, "mean_bond_length_angstrom": 1.912, "formation_energy_ev_per_atom": -2.139, "bulk_modulus_gpa": 80.488, "shear_modulus_gpa": 56.836, "failures": [], "structure_from_the_learned_potential": {"cubic_cell_side_angstrom": 10.698, "positions_angstrom": {"Al": [[5.059, 2.708, 1.533], [7.079, 3.786, 3.524], [3.382, 0.335, 7.992], [10.587, 3.636, 2.458], [5.099, 8.329, 9.735], [10.592, 3.06, 6.809], [1.849, 2.221, 9.483], [7.727, 2.193, 1.68], [10.035, 1.356, 9.197]], "Ba": [[6.861, 1.412, 5.743], [8.279, 8.938, 3.496], [2.851, 2.102, 4.656]], "N": [[5.41, 10.307, 3.675], [9.405, 8.238, 5.662], [0.147, 1.753, 5.407], [0.576, 1.348, 10.579], [8.742, 3.403, 7.08], [9.881, 0.23, 7.567], [0.89, 4.569, 6.438], [4.495, 8.509, 7.946], [8.28, 6.151, 7.093], [6.214, 2.193, 3.046], [7.377, 0.402, 1.462], [4.674, 0.916, 1.197], [6.657, 3.38, 0.797], [5.478, 5.988, 7.082], [6.923, 4.376, 5.266], [9.073, 8.372, 8.53], [0.462, 7.218, 7.164], [8.924, 2.994, 3.048], [4.664, 4.133, 9.805], [1.155, 6.873, 4.585], [2.831, 5.786, 8.059], [4.058, 4.506, 4.902], [1.859, 8.08, 2.191], [10.544, 4.859, 1.102], [2.355, 6.14, 0.132], [5.957, 7.68, 2.936], [7.177, 4.746, 9.077]], "O": [[9.539, 5.162, 4.934], [5.943, 9.796, 10.104], [8.786, 0.54, 4.203], [4.767, 0.151, 6.906], [3.727, 8.78, 0.33], [7.116, 9.879, 7.37], [0.936, 4.224, 3.72], [6.796, 7.364, 9.114], [8.379, 0.036, 9.563], [8.062, 5.85, 2.278], [3.018, 0.098, 9.712], [6.088, 6.057, 0.61], [8.857, 2.579, 9.67], [3.52, 2.115, 8.553], [0.352, 5.384, 9.072], [8.907, 6.401, 10.478], [6.441, 2.286, 8.613], [0.367, 1.748, 2.64], [2.254, 0.099, 1.565], [2.083, 3.875, 10.156], [5.784, 4.988, 2.908], [4.467, 6.655, 9.538], [10.492, 10.053, 1.806], [1.951, 0.518, 7.037], [4.99, 3.371, 6.953], [3.727, 3.563, 2.309], [0.566, 2.421, 8.289], [3.289, 6.086, 2.853], [5.803, 8.613, 5.55], [9.956, 7.482, 1.918], [0.976, 8.453, 10.683], [3.571, 8.242, 4.299], [0.888, 9.642, 5.457], [8.014, 8.709, 0.381]], "Si": [[0.986, 5.08, 10.541], [3.523, 10.586, 0.536], [5.328, 4.649, 5.951], [5.871, 0.574, 2.442], [4.187, 6.814, 7.841], [8.393, 4.779, 6.058], [6.22, 4.613, 10.49], [6.433, 6.342, 2.184], [5.142, 8.691, 4.007], [3.371, 5.304, 9.704], [4.129, 4.798, 3.298], [0.734, 0.658, 1.361], [9.416, 7.432, 7.122], [2.382, 7.773, 0.587], [7.88, 3.249, 8.603], [8.272, 7.717, 9.835], [9.36, 6.085, 1.294], [0.386, 8.073, 5.631], [0.39, 8.57, 1.518], [5.555, 9.399, 6.935], [4.929, 2.982, 8.527], [6.904, 6.061, 8.045], [9.834, 1.683, 3.987], [1.157, 5.748, 7.655], [7.355, 10.202, 0.065], [0.52, 5.248, 4.92], [0.461, 0.274, 6.387], [2.474, 7.304, 3.56], [8.618, 9.945, 8.086]]}}, "structure_relaxed_by_dft": {"cubic_cell_side_angstrom": 10.699, "positions_angstrom": {"Al": [[5.058, 2.712, 1.538], [7.082, 3.793, 3.521], [3.374, 0.335, 7.996], [10.602, 3.636, 2.464], [5.1, 8.332, 9.74], [10.591, 3.064, 6.802], [1.825, 2.248, 9.474], [7.732, 2.195, 1.686], [10.028, 1.35, 9.193]], "Ba": [[6.856, 1.403, 5.745], [8.285, 8.934, 3.473], [2.871, 2.078, 4.667]], "N": [[5.431, 10.307, 3.688], [9.397, 8.271, 5.674], [0.15, 1.756, 5.399], [0.583, 1.339, 10.562], [8.736, 3.4, 7.068], [9.878, 0.236, 7.558], [0.885, 4.577, 6.444], [4.503, 8.503, 7.947], [8.285, 6.151, 7.088], [6.213, 2.196, 3.047], [7.388, 0.404, 1.472], [4.681, 0.916, 1.208], [6.664, 3.388, 0.813], [5.476, 5.985, 7.082], [6.918, 4.384, 5.264], [9.073, 8.376, 8.534], [0.46, 7.223, 7.153], [8.927, 2.989, 3.055], [4.664, 4.128, 9.811], [1.144, 6.878, 4.582], [2.829, 5.794, 8.069], [4.056, 4.496, 4.899], [1.855, 8.094, 2.195], [10.54, 4.855, 1.105], [2.367, 6.135, 0.152], [5.965, 7.69, 2.933], [7.178, 4.744, 9.073]], "O": [[9.543, 5.152, 4.924], [5.953, 9.792, 10.118], [8.789, 0.53, 4.21], [4.762, 0.154, 6.909], [3.747, 8.767, 0.357], [7.111, 9.884, 7.374], [0.954, 4.221, 3.724], [6.799, 7.363, 9.118], [8.395, 0.04, 9.562], [8.058, 5.845, 2.287], [3.062, 0.05, 9.704], [6.091, 6.055, 0.612], [8.852, 2.576, 9.663], [3.502, 2.112, 8.566], [0.351, 5.404, 9.081], [8.897, 6.4, 10.484], [6.434, 2.284, 8.613], [0.368, 1.744, 2.63], [2.258, 0.094, 1.56], [2.081, 3.883, 10.154], [5.773, 4.989, 2.911], [4.472, 6.653, 9.544], [10.49, 10.057, 1.792], [1.944, 0.513, 7.042], [4.978, 3.364, 6.954], [3.717, 3.564, 2.3], [0.55, 2.426, 8.281], [3.286, 6.097, 2.858], [5.812, 8.608, 5.553], [9.958, 7.479, 1.907], [0.988, 8.449, 10.676], [3.57, 8.251, 4.309], [0.889, 9.652, 5.436], [8.029, 8.716, 0.386]], "Si": [[0.986, 5.092, 10.548], [3.538, 10.581, 0.54], [5.322, 4.647, 5.953], [5.879, 0.576, 2.449], [4.19, 6.813, 7.848], [8.392, 4.78, 6.051], [6.225, 4.608, 10.491], [6.426, 6.34, 2.188], [5.145, 8.691, 4.011], [3.374, 5.304, 9.713], [4.114, 4.798, 3.294], [0.742, 0.657, 1.349], [9.412, 7.439, 7.122], [2.394, 7.768, 0.601], [7.877, 3.248, 8.594], [8.275, 7.72, 9.838], [9.357, 6.077, 1.295], [0.378, 8.084, 5.627], [0.39, 8.572, 1.51], [5.551, 9.397, 6.936], [4.918, 2.976, 8.533], [6.906, 6.062, 8.043], [9.831, 1.679, 3.981], [1.155, 5.757, 7.66], [7.37, 10.211, 0.069], [0.526, 5.25, 4.921], [0.455, 0.278, 6.376], [2.466, 7.315, 3.563], [8.622, 9.944, 8.077]]}}, "run_times": ["melt and quench on the learned potential PET-MAD-S 1.6 (with VASP's single points, to correct its pressure), 6 runs (97 to 104 atoms): 5,340 to 6,027 s each on 4 vCPUs (AMD EPYC).", "r²SCAN+rVV10 relaxation in VASP, 6 runs (97 to 104 atoms): 294 to 1,222 s each on 16 vCPUs (AMD EPYC, Intel Xeon).", "r²SCAN response to a field in VASP, 4 runs (102 to 104 atoms): 667 to 1,796 s each on 16 vCPUs (AMD EPYC, Intel Xeon).", "r²SCAN+rVV10 force constants in VASP, 4 runs (102 to 104 atoms): 438 to 571 s each on 16 vCPUs (AMD EPYC, Intel Xeon).", "r²SCAN+rVV10 elastic constants in VASP, 6 runs (97 to 104 atoms): 753 to 1,281 s each on 16 vCPUs (AMD EPYC, Intel Xeon).", "HSE06 levels in VASP, 4 runs (102 to 104 atoms): 128 to 198 s each on 16 vCPUs (AMD EPYC, Intel Xeon).", "r²SCAN optical spectrum in VASP, 4 runs (102 to 104 atoms): 458 to 888 s each on 16 vCPUs (AMD EPYC, Intel Xeon)."]}